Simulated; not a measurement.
{"formula": "Ni5Zn2Ge", "space_group": "I4/mmm", "property": "plasma frequency and Fermi velocity", "method": {"name": "r²SCAN", "program": "The DFT code and BoltzTraP2 26.3.1", "known_error": "In our tests on 28 metals, its plasma frequencies missed the measured ones by 13% in the median and were mostly too high, most of all in the magnets Fe and FeSn, at 1.7 and 2.6 times the measured."}, "notes": ["BoltzTraP2 interpolated the bands from 212 irreducible k-points. The sums over the Fermi surface are at 300 K, without spin–orbit coupling. The plasma frequency is Drude's, unscreened. All electrons are taken to have one mean free path λ, which isn't calculated. Correlations that make electrons heavier are left out."], "values": {"plasma_frequency_eV": 4.83, "rms_fermi_velocity_1e5_m_per_s": 4.44, "resistivity_times_mean_free_path_1e-16_ohm_m2": 9.85, "lowest_plasma_frequency_eV": 4.3, "highest_plasma_frequency_eV": 5.75, "resistivity_times_mean_free_path_along_best_axis_1e-16_ohm_m2": 7.39, "resistivity_times_mean_free_path_along_worst_axis_1e-16_ohm_m2": 11.8}, "structure": {"cell": {"a": 3.687, "c": 13.321}, "sites": [["Ni", "2a", 0, 0, 0], ["Ni", "8g", 0, 0.5, 0.1223], ["Zn", "4e", 0, 0, 0.2473], ["Ge", "2b", 0, 0, 0.5]], "relaxed_in": "r²SCAN", "starting_structure": "a calculated one from the Alexandria database"}, "ground_state": {"method": "r²SCAN", "program": "dft", "energy_above_hull_meV_per_atom": 35, "magnetic_order": "none"}, "notes_on_the_results": {"notes": ["The plasma frequency is 4.30 eV in the ab plane and 5.75 along c, with a root mean square of 4.83. On their own k-mesh, these sums have 0.51 states per eV and atom at the Fermi level.", "The resistivity times λ is 11.8 × 10⁻¹⁶ Ω m² in the ab plane and 7.39 along c, with a harmonic mean of 9.85."]}, "run_times": {"this_property": ["r²SCAN single point with band energies, 2 runs (8 atoms, 512 k-points): 14 s (bands at 87 k-points) and 21 s (bands at 212 k-points) on 4 vCPUs (AMD EPYC).", "r²SCAN single point with band energies (8 atoms, 512 k-points, bands at 320 k-points): 10 s on 16 vCPUs (AMD EPYC).", "BoltzTraP2, band interpolation and Boltzmann transport, 2 runs (8 atoms, 7 bands): 6 s (87 irreducible k-points) and 8 s (212 irreducible k-points) on 4 vCPUs (AMD EPYC).", "Together these used 5.9 vCPU-minutes."]}}